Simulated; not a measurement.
{"material": "amorphous Mg₀.₆La₀.₄O₁.₂ on monolayer MoSe₂", "family": "amorphous insulators on monolayer channels", "design": {"channel": "MoSe2", "host": "Mg", "guest": "La", "share": 0.4, "nitrogen": 0}, "what": "one cell of amorphous Mg₀.₆La₀.₄O₁.₂", "formula": "La20Mg30O60", "method": "Quenched from the melt with the learned potential PET-MAD, which also gave the vibrations, and relaxed with its cell in r²SCAN (our DFT code). The gap with vibrations is from one snapshot, so its difference from the gap at rest is noisy. A gap is at Γ. It passes over one filled level for every 20 anions, and up to as many empty ones that are spread over fewer than ten atoms. The optical permittivity is from r²SCAN in VASP.", "check_against_measurements": {"summary": "This method failed its check, against 20 barriers for holes by photoemission on MoS₂ and WS₂ of one or more layers. A change of insulator was 1.31 eV off (root mean square), where 0.5 was allowed and predicting no change gives 1.28. The values were 1.0 eV off, and the worst, one each of TiO₂ and ZnO, 2.5 eV. Three changes of channel on silica were 0.95 eV off, against 0.57. Six conduction edges by internal photoemission were from 0.4 eV too low to 1.4 eV too high. These figures are from before hydrogen was tethered to the anions in the melt. The channel's gap, which the barrier for electrons subtracts, is unchecked, as are the density, the permittivity and the bonds.", "properties": {}}, "caveats": ["By our own rule, a cell is partly crystallised if its cations' strongest Bragg peak is over half a perfect crystal's. Glassy ones have 0.15 to 0.4 of it, and some lie between.", "The hybrid's gaps of these glasses can miss those of real films by about 2 eV either way. Silica's is 9.9 eV against a measured 8.9 (Afanas'ev and Stesmans, 2000)."], "quench_ps": 14.1, "partly_crystallised": false, "density_g_cm3": 4.696, "optical_permittivity_zz": 3.578, "gap_ev": {"r2scan": 3.791, "hse06": 4.745, "dielectric_dependent_pbe0": 5.739, "dielectric_dependent_pbe0_with_vibrations": 5.481}, "cations": {"La": {"anions_around": 6.55, "median_bond_angstrom": 2.474}, "Mg": {"anions_around": 4.267, "median_bond_angstrom": 1.998}}, "largest_force_left_ev_angstrom": 0.027, "structure_from_learned_potential": {"lattice_angstrom": [[11.641, 0.0, 0.0], [0.0, 11.641, 0.0], [0.0, 0.0, 11.641]], "sites_fractional": [["O", 0.4768, 0.0966, 0.3536], ["Mg", 0.1128, 0.8802, 0.3004], ["O", 0.2472, 0.5795, 0.8936], ["O", 0.5283, 0.2905, 0.1439], ["O", 0.3729, 0.0057, 0.5785], ["Mg", 0.2923, 0.4233, 0.4407], ["Mg", 0.9386, 0.0826, 0.3094], ["Mg", 0.8581, 0.1162, 0.5941], ["Mg", 0.188, 0.1006, 0.1908], ["O", 0.0615, 0.8702, 0.1328], ["La", 0.868, 0.8779, 0.0788], ["O", 0.6934, 0.203, 0.9584], ["O", 0.0365, 0.1659, 0.199], ["O", 0.2282, 0.3478, 0.9757], ["O", 0.0322, 0.4987, 0.7619], ["Mg", 0.5734, 0.4756, 0.4598], ["La", 0.3671, 0.3294, 0.6857], ["O", 0.352, 0.8957, 0.809], ["Mg", 0.3783, 0.2346, 0.3445], ["O", 0.3868, 0.7865, 0.4405], ["La", 0.3765, 0.2032, 0.0129], ["La", 0.1015, 0.6874, 0.0599], ["La", 0.6174, 0.7481, 0.3963], ["O", 0.5391, 0.5876, 0.3042], ["O", 0.4459, 0.5415, 0.0775], ["O", 0.6987, 0.9711, 0.0928], ["Mg", 0.5667, 0.5514, 0.7082], ["La", 0.1596, 0.1067, 0.5556], ["O", 0.2285, 0.7523, 0.6529], ["O", 0.4468, 0.389, 0.3744], ["Mg", 0.3568, 0.4641, 0.9577], ["La", 0.8581, 0.5182, 0.8938], ["O", 0.7402, 0.7592, 0.2259], ["O", 0.7937, 0.1605, 0.2615], ["O", 0.1166, 0.9216, 0.4816], ["Mg", 0.0957, 0.4376, 0.616], ["O", 0.2975, 0.7771, 0.0899], ["La", 0.8568, 0.3085, 0.402], ["O", 0.2573, 0.4809, 0.6011], ["O", 0.0977, 0.2775, 0.6803], ["La", 0.5637, 0.0859, 0.5342], ["O", 0.8314, 0.7631, 0.4841], ["O", 0.0432, 0.5068, 0.0437], ["O", 0.5457, 0.3984, 0.6292], ["Mg", 0.2184, 0.79, 0.4943], ["La", 0.121, 0.3665, 0.172], ["La", 0.1235, 0.1787, 0.8656], ["La", 0.6785, 0.2777, 0.7418], ["O", 0.6152, 0.6243, 0.5594], ["O", 0.1017, 0.022, 0.7407], ["O", 0.741, 0.4697, 0.4041], ["Mg", 0.748, 0.841, 0.634], ["O", 0.895, 0.6968, 0.9822], ["La", 0.8776, 0.2144, 0.0634], ["Mg", 0.8778, 0.7696, 0.3238], ["O", 0.9993, 0.4839, 0.4845], ["O", 0.7101, 0.4649, 0.0489], ["Mg", 0.5953, 0.5805, 0.0007], ["Mg", 0.4917, 0.4421, 0.2185], ["O", 0.2087, 0.4876, 0.3076], ["O", 0.9751, 0.3212, 0.9206], ["Mg", 0.1085, 0.951, 0.9953], ["Mg", 0.3522, 0.9376, 0.1262], ["Mg", 0.0777, 0.5818, 0.3632], ["La", 0.6074, 0.1116, 0.2003], ["O", 0.6145, 0.8479, 0.7545], ["O", 0.8699, 0.9573, 0.6368], ["O", 0.8144, 0.4187, 0.7131], ["O", 0.5933, 0.7521, 0.9919], ["O", 0.4263, 0.6325, 0.748], ["Mg", 0.919, 0.0174, 0.7975], ["O", 0.8302, 0.7046, 0.7328], ["La", 0.8, 0.5385, 0.2144], ["Mg", 0.9486, 0.322, 0.7503], ["O", 0.5448, 0.1151, 0.7393], ["O", 0.9754, 0.0563, 0.9651], ["Mg", 0.7023, 0.7426, 0.85], ["O", 0.4773, 0.3597, 0.8909], ["O", 0.2838, 0.2369, 0.2036], ["O", 0.2579, 0.9719, 0.2702], ["Mg", 0.1851, 0.8741, 0.758], ["Mg", 0.9372, 0.7771, 0.836], ["O", 0.9675, 0.1397, 0.4682], ["O", 0.9117, 0.3755, 0.2202], ["La", 0.3938, 0.7387, 0.9229], ["O", 0.9606, 0.642, 0.2575], ["Mg", 0.9501, 0.9033, 0.4994], ["O", 0.4839, 0.8599, 0.24], ["O", 0.2312, 0.0553, 0.0317], ["O", 0.4768, 0.0293, 0.044], ["O", 0.0911, 0.8192, 0.8885], ["O", 0.6608, 0.5756, 0.8457], ["Mg", 0.1181, 0.4577, 0.9023], ["La", 0.6288, 0.0004, 0.898], ["Mg", 0.6108, 0.8312, 0.1367], ["La", 0.8349, 0.5752, 0.5772], ["O", 0.1702, 0.7235, 0.3482], ["La", 0.4511, 0.8048, 0.636], ["O", 0.8643, 0.1733, 0.7503], ["Mg", 0.6062, 0.3388, 0.0049], ["O", 0.7257, 0.2055, 0.5456], ["O", 0.8171, 0.8987, 0.8794], ["Mg", 0.3921, 0.9454, 0.3687], ["Mg", 0.2592, 0.6047, 0.7196], ["La", 0.3539, 0.6796, 0.2619], ["O", 0.3112, 0.1771, 0.801], ["O", 0.2912, 0.257, 0.4943], ["Mg", 0.3872, 0.0448, 0.7436], ["O", 0.9406, 0.9196, 0.3252], ["O", 0.6178, 0.9012, 0.5243]]}, "structure_after_r2scan": {"lattice_angstrom": [[11.586, -0.002, 0.18], [-0.002, 11.89, 0.135], [0.18, 0.135, 11.47]], "sites_fractional": [["O", 0.4758, 0.0965, 0.3516], ["Mg", 0.1141, 0.8818, 0.297], ["O", 0.2448, 0.582, 0.9152], ["O", 0.5227, 0.2926, 0.1547], ["O", 0.3718, 0.0064, 0.5896], ["Mg", 0.2876, 0.4242, 0.4359], ["Mg", 0.9355, 0.0851, 0.312], ["Mg", 0.8465, 0.1091, 0.595], ["Mg", 0.1901, 0.1006, 0.1884], ["O", 0.065, 0.8645, 0.1314], ["La", 0.8743, 0.873, 0.0708], ["O", 0.6905, 0.2033, 0.9746], ["O", 0.0373, 0.1632, 0.1947], ["O", 0.2297, 0.3481, 0.9767], ["O", 0.0602, 0.5292, 0.7676], ["Mg", 0.5679, 0.4831, 0.4585], ["La", 0.3608, 0.3302, 0.6708], ["O", 0.3498, 0.8924, 0.8169], ["Mg", 0.3855, 0.2379, 0.3384], ["O", 0.3852, 0.7955, 0.4426], ["La", 0.3835, 0.2079, 0.0101], ["La", 0.1046, 0.6836, 0.055], ["La", 0.6171, 0.7462, 0.3925], ["O", 0.5204, 0.5926, 0.3129], ["O", 0.4532, 0.5379, 0.0749], ["O", 0.7042, 0.9676, 0.0896], ["Mg", 0.5581, 0.5513, 0.7104], ["La", 0.154, 0.1097, 0.5551], ["O", 0.2246, 0.7545, 0.6584], ["O", 0.4471, 0.3881, 0.3807], ["Mg", 0.3614, 0.4651, 0.957], ["La", 0.8635, 0.517, 0.8799], ["O", 0.7468, 0.7557, 0.2228], ["O", 0.7885, 0.1602, 0.2633], ["O", 0.1169, 0.929, 0.4826], ["Mg", 0.0884, 0.4426, 0.6234], ["O", 0.2993, 0.7794, 0.0867], ["La", 0.8392, 0.309, 0.4061], ["O", 0.2538, 0.4806, 0.5987], ["O", 0.0929, 0.2808, 0.6831], ["La", 0.5592, 0.0776, 0.5344], ["O", 0.8335, 0.7615, 0.4822], ["O", 0.0306, 0.5035, 0.0523], ["O", 0.5458, 0.4032, 0.6295], ["Mg", 0.2167, 0.799, 0.499], ["La", 0.1222, 0.3636, 0.1791], ["La", 0.1271, 0.1807, 0.8714], ["La", 0.6649, 0.2807, 0.7443], ["O", 0.61, 0.6273, 0.5601], ["O", 0.1052, 0.0257, 0.7443], ["O", 0.7385, 0.4791, 0.3961], ["Mg", 0.7466, 0.8377, 0.6301], ["O", 0.8917, 0.6875, 0.9794], ["La", 0.8778, 0.2127, 0.0646], ["Mg", 0.8829, 0.772, 0.3196], ["O", 0.9981, 0.4929, 0.4882], ["O", 0.7198, 0.4623, 0.0462], ["Mg", 0.6051, 0.5783, 0.0035], ["Mg", 0.4881, 0.4479, 0.2228], ["O", 0.2114, 0.4951, 0.3015], ["O", 0.9755, 0.3235, 0.9136], ["Mg", 0.1128, 0.9508, 0.9947], ["Mg", 0.3535, 0.9386, 0.114], ["Mg", 0.0819, 0.5876, 0.367], ["La", 0.6084, 0.1089, 0.1915], ["O", 0.6123, 0.8443, 0.7566], ["O", 0.8694, 0.9532, 0.6346], ["O", 0.826, 0.4083, 0.7057], ["O", 0.6001, 0.7453, 0.9948], ["O", 0.4144, 0.6262, 0.7506], ["Mg", 0.9267, 0.0108, 0.7973], ["O", 0.8327, 0.7001, 0.7284], ["La", 0.8306, 0.5395, 0.1951], ["Mg", 0.9365, 0.2937, 0.7498], ["O", 0.5467, 0.1134, 0.7435], ["O", 0.9752, 0.0538, 0.967], ["Mg", 0.7045, 0.7389, 0.8487], ["O", 0.4858, 0.3586, 0.8941], ["O", 0.2816, 0.236, 0.205], ["O", 0.2598, 0.9705, 0.263], ["Mg", 0.1871, 0.8771, 0.7601], ["Mg", 0.9397, 0.7702, 0.829], ["O", 0.9611, 0.1475, 0.4698], ["O", 0.9172, 0.3684, 0.228], ["La", 0.4041, 0.7315, 0.9241], ["O", 0.974, 0.6506, 0.2535], ["Mg", 0.9511, 0.8988, 0.4984], ["O", 0.4882, 0.8623, 0.2353], ["O", 0.2328, 0.0585, 0.0262], ["O", 0.4803, 0.033, 0.0337], ["O", 0.0843, 0.8235, 0.8891], ["O", 0.6602, 0.5737, 0.8407], ["Mg", 0.1167, 0.4564, 0.9113], ["La", 0.6406, 0.0002, 0.8918], ["Mg", 0.6177, 0.8283, 0.1337], ["La", 0.8274, 0.5755, 0.5687], ["O", 0.1685, 0.7293, 0.3578], ["La", 0.4461, 0.8028, 0.6386], ["O", 0.848, 0.1565, 0.7567], ["Mg", 0.6097, 0.3423, 0.0153], ["O", 0.7155, 0.2034, 0.5506], ["O", 0.8218, 0.8909, 0.8741], ["Mg", 0.3943, 0.9469, 0.3593], ["Mg", 0.2355, 0.6042, 0.7299], ["La", 0.3497, 0.6886, 0.2662], ["O", 0.3143, 0.183, 0.7989], ["O", 0.2859, 0.2566, 0.4902], ["Mg", 0.3861, 0.0438, 0.7557], ["O", 0.9414, 0.9232, 0.3257], ["O", 0.6182, 0.8978, 0.5196]]}, "run_times": ["r²SCAN and HSE06 on the channel in our DFT code, 2 runs (3 to 12 atoms): 10 to 58 s each on 16 vCPUs (AMD EPYC).", "melt, quench and vibrations of the glass with PET-MAD, 6 runs (110 atoms): 2,169 to 2,348 s each on 4 vCPUs (AMD EPYC).", "r²SCAN relaxation of the glass in our DFT code, 6 runs (110 atoms): 108 to 551 s each on 16 vCPUs (AMD EPYC).", "levels of the glass in our DFT code, once with HSE06 and twice with dielectric-dependent PBE0, 6 runs (110 atoms): 311 to 497 s each on 16 vCPUs (AMD EPYC).", "melt and quench of the film with PET-MAD, 16 runs (144 atoms): 2,261 to 2,611 s each on 4 vCPUs (AMD EPYC).", "relaxation of the sheet on the film with PET-MAD and D3, 16 runs (180 atoms): 464 to 1,614 s each on 4 vCPUs (AMD EPYC).", "r²SCAN+rVV10 relaxation of the stack in our DFT code, 16 runs (180 atoms): 114 to 231 s each on 16 vCPUs (AMD EPYC)."]}